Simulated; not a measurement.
{"material": "amorphous SiO₂/largely crystalline HfO₂ with an oxide layer of 50% Gd and 50% Sc, at 3.6×10¹⁴ cations/cm²", "family": "thinner and thicker dipole layers between amorphous silica and largely crystalline hafnia", "design": {"dopant": "Gd", "codopant": "Sc", "share": 50, "cations": 4}, "added_cations_1e14_per_cm2": {"Gd": 1.81, "Sc": 1.81}, "method": "Learned potentials made this structure. NEP89 quenched the two films, and PET-MAD relaxed them, and then, with every mass set to 25 u, melted the middle of the stack at 5000 K, held it at 3200 K for 4.5 ps, cooled it to 1400 K in 9 ps and then to 100 K, and relaxed it. r²SCAN in VASP at 420 eV (PAW, Γ point, dipole correction) then relaxed it for up to 12 steps, towards 0.12 eV/Å. Atoms tagged 0 stayed where the potentials put them, and those tagged 2 moved as one body. A threshold shift is the vacuum step of a blank, which is the same stack with a layer of HfO₂, less this stack's. The learned potential is poor for open 4f shells, so it melted Y in place of Gd, and only the DFT relaxation tells the two apart. There Gd is trivalent, with its 4f electrons held in the core, so their levels are left out of the gap. Our DFT code has no PAW file of Eu, Gd or Yb with 4f in the core, so VASP calculated these cells. The undoped ones are our DFT code's. The blank's layer has as many cations as this one. What HSE06 adds to the blank is taken from a blank with eight. No cell was tested for whether bonds still join the silica to the hafnia.", "check_against_measurements": "At this dose the method failed its check. With La, Al and Y, mean shifts from the blank were 0.165 V off, where predicting no shift gives 0.166, though the three came out in the measured order. From the stack with no layer, which wasn't the check's zero, they were 0.05 V off. The measured values were interpolated or scaled from other doses, and the other elements and quantities are unchecked at this one. Measured with Gd alone, in other stacks: about −0.35 V from a cap of unknown dose, though +0.11 V without the gate's silicon overlayer (Caraveo-Frescas et al., Applied Physics Letters, 2012). Measured with Sc alone, in other stacks: −0.05 V for a whole film of its oxide, with fixed charge taken out (Adachi et al., ECS Transactions 11(4), 157, 2007).", "limits": "There is no silicon channel, gate metal or fixed charge, and the layer was put at the interface by hand. The potentials have no explicit long-range electrostatics. PET-MAD's energies favour large dipoles more than r²SCAN's do, so it probably exaggerates differences between layers. The slab's free faces can set its gap. The melt's height is fixed by an assumed volume for each oxide, which the added thickness mostly repeats.", "note": "This is one small glass. Its step scatters from glass to glass by 0.6 to 1.2 V, depending on the layer, so only the mean of many is a prediction. A state's shares are of its weight inside VASP's PAW spheres, and another division would give other shares.", "zero_of_the_shifts": "The blank only adds HfO₂ to HfO₂, which should shift nothing, yet its vacuum step lies 0.21 ± 0.05 V from that of the stack with no layer, for an unknown cause. So the zero of these shifts is unsure by about that much, and those from the blank were mostly more negative than the measured ones. This layer's mean shift is negative from the blank and positive from the stack with no layer, so the calculation doesn't show which way it moves a threshold.", "threshold_shift_of_all_cells_V": {"mean": -0.132, "standard_error": 0.083, "cells": 128, "mean_from_the_stack_with_no_layer": 0.081}, "r2SCAN": {"vacuum_step_hafnia_less_silica_eV": -1.627, "slab_gap_eV": 4.305, "highest_filled_state_shares": {"O": 0.93, "Si": 0.0, "Hf": 0.07, "Gd": 0.0, "Sc": 0.0}, "lowest_empty_state_shares": {"O": 0.12, "Si": 0.0, "Hf": 0.48, "Gd": 0.05, "Sc": 0.35}, "threshold_shift_V": -0.079, "largest_force_left_eV_per_angstrom": 0.177, "dopants": {"Gd": {"effective_coordination_number": 5.23, "oxygen_bond_angstrom": 2.286, "share_of_its_oxygens_on_Si": 0.36, "share_of_its_oxygens_on_Hf": 0.82}, "Sc": {"effective_coordination_number": 4.42, "oxygen_bond_angstrom": 2.031, "share_of_its_oxygens_on_Si": 0.3, "share_of_its_oxygens_on_Hf": 0.8}}, "Si_O_Si_bridges": 42, "oxygens_on_one_Si": 12, "O_O_bonds": 0}, "structure_from_the_learned_potentials": {"cell_angstrom": [10.5, 10.5, 28.0], "elements": "O O O O O Si Si O Si Si Si Si O O O O O O Si O O O Si O Si Si O Si Si O O O O O O Si O O O O Si O O O O Si Si Si O O O Si Si Si O O O O O O O Si O O O Si O O Si Si O O Hf Hf O Hf Hf O Hf O O O O O Hf O O O O Hf O O Hf Hf Hf Hf Hf O Hf O O Hf Hf O O O O O O O O Hf O O Hf O Hf O O O O O Hf O O Hf O O O O O Hf O O O O Hf O Hf O O O Hf O Gd Sc O Sc Gd O O O O O", "tags": "1110001010101101001111000100110001011100111010110101001111011100011100002121211222111211111221211111222121112222222222212111111221222111211212221111111111", "positions_angstrom": [[9.037, 9.938, 10.811], [1.819, 8.108, 10.578], [8.166, 0.77, 12.883], [3.056, 2.138, 5.579], [9.836, 2.84, 7.872], [6.588, 8.017, 8.829], [8.139, 9.788, 12.176], [6.633, 6.939, 7.625], [3.144, 8.28, 9.699], [5.746, 5.693, 7.137], [5.25, 2.934, 11.828], [9.728, 3.36, 6.318], [9.581, 3.44, 11.374], [1.637, 4.392, 13.79], [7.892, 8.933, 8.674], [0.192, 1.541, 12.753], [4.562, 0.267, 6.747], [6.863, 2.815, 7.812], [5.716, 8.143, 11.511], [1.729, 3.275, 11.448], [4.896, 1.457, 12.406], [6.452, 7.349, 10.296], [1.737, 2.535, 6.413], [1.404, 1.349, 7.489], [3.181, 6.99, 6.992], [10.014, 6.56, 9.716], [0.522, 5.616, 8.821], [4.098, 9.515, 7.613], [2.793, 8.595, 13.98], [3.654, 7.272, 14.405], [2.936, 9.624, 8.765], [5.341, 8.984, 8.502], [10.031, 4.957, 6.443], [1.49, 7.918, 13.145], [1.696, 6.51, 6.591], [0.335, 2.447, 11.377], [4.247, 8.374, 10.887], [5.656, 5.314, 14.708], [3.284, 7.019, 8.627], [5.412, 4.876, 8.498], [4.405, 0.544, 13.667], [0.486, 1.605, 10.009], [6.635, 3.623, 12.419], [1.871, 3.975, 7.181], [4.055, 3.902, 12.375], [6.883, 3.196, 6.217], [1.475, 7.064, 11.729], [2.5, 4.323, 12.39], [3.531, 8.483, 6.49], [2.524, 5.852, 11.826], [0.426, 2.668, 5.457], [5.273, 6.883, 14.365], [5.512, 3.273, 8.612], [0.095, 1.511, 8.445], [10.135, 8.12, 9.187], [6.577, 9.484, 11.781], [8.594, 5.856, 9.902], [0.016, 6.503, 11.331], [6.562, 4.777, 6.088], [9.028, 2.779, 14.428], [9.74, 0.278, 14.96], [9.232, 9.502, 9.268], [9.449, 0.382, 8.347], [4.343, 6.039, 6.412], [8.344, 2.953, 5.61], [9.408, 1.318, 13.767], [5.442, 2.894, 10.2], [5.744, 7.226, 12.849], [0.892, 5.282, 7.283], [4.426, 1.811, 6.37], [4.299, 2.592, 7.793], [5.72, 2.302, 5.522], [7.501, 1.988, 22.113], [0.548, 2.886, 18.309], [2.248, 0.844, 22.532], [0.698, 8.429, 18.398], [4.0, 1.995, 22.112], [5.767, 9.828, 18.953], [9.27, 0.348, 17.131], [2.245, 6.098, 22.54], [0.498, 3.248, 20.534], [9.248, 8.538, 22.482], [5.457, 7.384, 18.311], [9.205, 9.531, 18.878], [4.13, 3.434, 18.377], [5.753, 0.844, 22.536], [7.834, 1.744, 16.711], [5.888, 7.504, 15.706], [2.153, 4.351, 18.843], [7.564, 3.046, 18.297], [0.649, 1.168, 17.108], [0.495, 5.773, 20.726], [3.996, 7.248, 22.11], [2.472, 0.65, 16.263], [9.248, 9.906, 21.003], [5.997, 5.904, 17.014], [7.291, 8.573, 18.418], [5.884, 2.445, 15.152], [7.027, 3.804, 14.51], [0.333, 6.524, 18.178], [9.246, 6.096, 22.543], [0.497, 1.991, 22.113], [5.749, 9.909, 21.007], [5.642, 2.108, 17.993], [5.748, 6.1, 22.539], [2.207, 9.783, 18.904], [7.552, 4.446, 16.56], [4.135, 4.97, 17.045], [7.5, 0.523, 20.715], [5.747, 3.286, 22.487], [9.249, 3.283, 22.495], [2.247, 9.912, 21.004], [2.245, 8.539, 22.476], [0.497, 8.499, 20.523], [7.498, 7.245, 22.112], [0.497, 0.526, 20.717], [9.248, 4.655, 21.02], [7.507, 3.246, 20.534], [5.744, 8.54, 22.482], [4.144, 10.283, 16.929], [3.999, 8.5, 20.524], [2.773, 2.28, 17.472], [10.304, 4.484, 14.536], [2.56, 7.656, 17.592], [1.963, 9.327, 15.158], [6.03, 0.78, 16.345], [7.842, 6.837, 17.631], [7.503, 8.495, 20.526], [3.997, 5.772, 20.727], [0.279, 4.02, 16.596], [4.001, 0.526, 20.72], [5.748, 4.66, 21.017], [2.25, 3.286, 22.487], [9.298, 1.833, 18.655], [9.244, 4.329, 18.817], [5.969, 4.521, 18.834], [0.496, 7.247, 22.109], [8.655, 5.137, 13.573], [4.014, 8.836, 18.382], [9.247, 0.839, 22.533], [7.437, 9.784, 16.828], [7.5, 5.772, 20.726], [2.245, 4.659, 21.016], [4.0, 3.248, 20.53], [2.037, 5.68, 16.972], [9.34, 5.634, 17.285], [3.269, 1.302, 14.6], [8.306, 4.829, 11.583], [10.25, 8.502, 14.654], [5.593, 10.458, 14.572], [10.414, 6.272, 15.433], [8.795, 8.69, 13.13], [10.299, 9.007, 16.755], [3.623, 9.677, 13.123]]}, "structure_after_r2SCAN": {"cell_angstrom": [10.5, 10.5, 28.0], "elements": "O O O O O Si Si O Si Si Si Si O O O O O O Si O O O Si O Si Si O Si Si O O O O O O Si O O O O Si O O O O Si Si Si O O O Si Si Si O O O O O O O Si O O O Si O O Si Si O O Hf Hf O Hf Hf O Hf O O O O O Hf O O O O Hf O O Hf Hf Hf Hf Hf O Hf O O Hf Hf O O O O O O O O Hf O O Hf O Hf O O O O O Hf O O Hf O O O O O Hf O O O O Hf O Hf O O O Hf O Gd Sc O Sc Gd O O O O O", "tags": "1110001010101101001111000100110001011100111010110101001111011100011100002121211222111211111221211111222121112222222222212111111221222111211212221111111111", "positions_angstrom": [[9.098, 9.904, 10.781], [1.783, 8.152, 10.515], [8.214, 0.891, 12.711], [3.056, 2.138, 5.579], [9.836, 2.84, 7.872], [6.588, 8.017, 8.829], [8.109, 9.874, 12.087], [6.633, 6.939, 7.625], [3.136, 8.285, 9.684], [5.746, 5.693, 7.137], [5.335, 3.021, 11.806], [9.728, 3.36, 6.318], [9.841, 3.657, 11.487], [1.777, 4.473, 13.715], [7.892, 8.933, 8.674], [0.288, 1.59, 12.692], [4.562, 0.267, 6.747], [6.863, 2.815, 7.812], [5.715, 8.245, 11.471], [1.942, 3.25, 11.405], [4.922, 1.563, 12.364], [6.446, 7.374, 10.305], [1.737, 2.535, 6.413], [1.404, 1.349, 7.489], [3.181, 6.99, 6.992], [10.013, 6.59, 9.666], [0.522, 5.616, 8.821], [4.098, 9.515, 7.613], [2.832, 8.665, 13.901], [3.628, 7.281, 14.312], [2.936, 9.624, 8.765], [5.341, 8.984, 8.502], [10.031, 4.957, 6.443], [1.525, 8.001, 13.06], [1.696, 6.51, 6.591], [0.486, 2.535, 11.359], [4.22, 8.377, 10.88], [5.855, 5.512, 14.644], [3.284, 7.019, 8.627], [5.412, 4.876, 8.498], [4.482, 0.621, 13.614], [0.485, 1.683, 9.996], [6.742, 3.692, 12.36], [1.871, 3.975, 7.181], [4.2, 4.072, 12.333], [6.883, 3.196, 6.217], [1.463, 7.112, 11.669], [2.624, 4.394, 12.311], [3.531, 8.483, 6.49], [2.513, 5.899, 11.694], [0.426, 2.668, 5.457], [5.284, 7.026, 14.336], [5.512, 3.273, 8.612], [0.095, 1.511, 8.445], [10.154, 8.124, 9.092], [6.555, 9.623, 11.616], [8.588, 5.893, 9.828], [-0.018, 6.576, 11.303], [6.562, 4.777, 6.088], [9.087, 2.88, 14.277], [9.747, 0.364, 14.816], [9.246, 9.493, 9.232], [9.449, 0.382, 8.347], [4.343, 6.039, 6.412], [8.344, 2.953, 5.61], [9.445, 1.409, 13.632], [5.485, 2.909, 10.187], [5.778, 7.425, 12.856], [0.892, 5.282, 7.283], [4.426, 1.811, 6.37], [4.299, 2.592, 7.793], [5.72, 2.302, 5.522], [7.672, 2.167, 21.863], [0.719, 3.032, 18.089], [2.419, 1.024, 22.282], [0.883, 8.552, 18.187], [4.172, 2.174, 21.862], [5.948, 9.975, 18.705], [9.4, 0.5, 16.957], [2.416, 6.278, 22.29], [0.669, 3.427, 20.284], [9.419, 8.717, 22.232], [5.683, 7.488, 18.255], [9.358, 9.696, 18.673], [4.26, 3.567, 18.164], [5.924, 1.024, 22.286], [7.956, 1.881, 16.554], [5.725, 7.704, 15.72], [2.31, 4.529, 18.595], [7.725, 3.188, 18.114], [0.747, 1.343, 16.859], [0.667, 5.953, 20.476], [4.167, 7.428, 21.86], [2.575, 0.705, 16.214], [9.42, 10.085, 20.753], [6.138, 6.035, 16.914], [7.468, 8.707, 18.201], [5.942, 2.588, 15.07], [7.124, 3.918, 14.449], [0.489, 6.676, 17.916], [9.417, 6.276, 22.293], [0.668, 2.17, 21.863], [5.921, 10.088, 20.757], [5.791, 2.269, 17.842], [5.919, 6.28, 22.289], [2.39, 9.947, 18.626], [7.678, 4.557, 16.428], [4.299, 5.064, 16.823], [7.672, 0.702, 20.465], [5.919, 3.466, 22.237], [9.42, 3.462, 22.245], [2.418, 10.091, 20.754], [2.416, 8.719, 22.226], [0.668, 8.679, 20.273], [7.67, 7.424, 21.862], [0.668, 0.706, 20.467], [9.419, 4.834, 20.77], [7.679, 3.425, 20.284], [5.915, 8.72, 22.232], [4.313, 10.398, 16.767], [4.17, 8.68, 20.274], [2.866, 2.346, 17.425], [10.402, 4.537, 14.353], [2.739, 7.758, 17.435], [2.051, 9.415, 15.088], [6.158, 0.896, 16.232], [7.998, 7.031, 17.275], [7.674, 8.674, 20.276], [4.168, 5.952, 20.477], [0.378, 4.112, 16.371], [4.173, 0.706, 20.47], [5.919, 4.84, 20.768], [2.421, 3.465, 22.237], [9.465, 2.007, 18.457], [9.391, 4.5, 18.617], [6.109, 4.688, 18.634], [0.667, 7.426, 21.859], [8.692, 5.264, 13.534], [4.216, 8.922, 18.159], [9.418, 1.019, 22.283], [7.596, 9.917, 16.629], [7.671, 5.952, 20.476], [2.416, 4.838, 20.766], [4.171, 3.427, 20.28], [2.206, 5.829, 16.631], [9.488, 5.768, 17.058], [3.348, 1.362, 14.555], [8.382, 4.92, 11.561], [10.232, 8.568, 14.523], [5.734, 10.585, 14.458], [10.554, 6.344, 15.209], [8.647, 8.767, 13.099], [10.444, 9.162, 16.599], [3.721, 9.73, 13.078]]}, "run_times": ["melt and quench of 2 cells with the learned potential PET-MAD, 64 runs (154 atoms): 2,725 to 5,747 s each on 4 vCPUs (AMD EPYC, Intel Xeon).", "r²SCAN relaxation in VASP, 128 runs (154 atoms): 889 to 4,118 s each on 16 vCPUs (AMD EPYC, Intel Xeon).", "HSE06 single point in VASP, 4 runs (154 atoms): 1,072 to 1,148 s each on 16 vCPUs (AMD EPYC, Intel Xeon)."]}